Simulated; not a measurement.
{"formula": "Sc2S3", "space_group": "P-1", "property": "refractive index and optical absorption", "method": {"name": "r²SCAN by independent particles, moved to HSE06's gap, without excitons, local fields, phonons or spin–orbit coupling", "program": "dft", "known_error": "In our tests on 54 crystals with direct gaps over 1.2 eV, it missed the refractive index measured below the gap by 3% on average, while Abbe numbers were about a quarter too high, and absorption near the edge was often only half the measured."}, "notes": ["The onsets share the error of HSE06's gap. In our tests on 150 semiconductors to which it gave 1 to 4 eV, HSE06 missed the measured gap by 0.3 eV on average, and was up to about 1 eV too narrow in ionic ones.", "Coordinates of k are in the reciprocal axes of the conventional cell.", "The remaining notes are on the crystal's structure and ground state.", "The gap in r²SCAN is typically 20 to 30% too narrow, by our tests."], "caution": "Some of these results are doubtful; see the notes after them.", "values": {"refractive_index_at_long_wavelengths": 2.59, "electronic_permittivity": 6.71, "refractive_index_at_589_nm": 2.83, "refractive_index_at_589_nm_by_polarisation": {"nearly perpendicular to the ab plane": 2.79, "at 28° from a": 2.84, "at 58° from b": 2.85}, "birefringence_at_long_wavelengths": 0.051, "birefringence_at_589_nm": 0.058, "abbe_number": null, "onset_of_direct_absorption_at_1_per_μm_eV": 2.88, "onset_above_band_gap_eV": 0.66, "onset_of_direct_absorption_at_10_per_μm_eV": 3.11, "direct_absorption_at_589_nm_per_μm": 0, "efficiency_of_an_ideal_solar_cell_0.5_μm_thick_by_direct_absorption_percent": 4.4}, "structure": {"cell": {"a": 6.41, "b": 6.409, "c": 12.266, "alpha": 79.98, "beta": 85.02, "gamma": 60.04}, "sites": [["Sc", "1a", 0, 0, 0], ["Sc", "1g", 0, 0.5, 0.5], ["Sc", "2i", 0.3324, 0.3327, 0], ["Sc", "2i", 0.3329, 0.8409, 0.4778], ["Sc", "2i", 0.3349, 0.7474, 0.7531], ["S", "2i", 0.0086, 0.7069, 0.8806], ["S", "2i", 0.0258, 0.1134, 0.6186], ["S", "2i", 0.3214, 0.4858, 0.6185], ["S", "2i", 0.3335, 0.0309, 0.8806], ["S", "2i", 0.343, 0.6171, 0.1213], ["S", "2i", 0.3467, 0.218, 0.3815]], "relaxed_in": "r²SCAN", "starting_structure": "a guess, made by putting other elements into another crystal's structure, and relaxing or resizing it with learned potentials"}, "ground_state": {"method": "r²SCAN", "program": "dft", "energy_above_hull_meV_per_atom": 12, "magnetic_order": "none"}, "notes_on_the_results": {"notes": ["Every transition is moved up by 0.69 eV, which makes the least direct gap 2.85 eV, as in HSE06. The band gap in HSE06 is 2.22 eV, and without phonons nothing is absorbed between the two.", "The transition across r²SCAN's least direct gap, at the zone-boundary point k = (0, 0.5, 0.5), is forbidden or nearly so: its Kane energy 2|p|²/m is under 0.01 eV. The first transition at that point whose mean Kane energy is 1 eV or more lies 0.50 eV higher.", "Some polarisation reaches 1 per μm at 2.85 eV, and at 2.99 eV all of them do, a spread of 0.14 eV. The first polarisation lies at 28° from c and the last at 62° from a, 84° apart.", "Up to 10 eV, the mean ε₂, smoothed, has peaks of 9.8 at 3.7 eV and 7.8 at 6.2 eV.", "The mean index rises by 0.2472 from 656 to 486 nm, for an Abbe number of 7.4, which doesn't count, since with phonons the crystal would absorb some of that light across its indirect gap.", "Sunlight (AM1.5G) offers 10.2 mA/cm² above the band gap of 2.22 eV, of which a film 500 nm thick on a mirror, with no reflection at its front, absorbs 2.5 by direct transitions. With only the radiative loss of a perfect absorber with that gap, a film's efficiency would be 4.4%. With so indirect a gap a real film also absorbs with a phonon's help, as silicon does, and could be far more efficient.", "The remaining notes are on the crystal's structure and ground state.", "The crystal lies 12 meV per atom above another structure of this formula, one from the Materials Project in space group Fddd."]}, "run_times": {"this_property": ["HSE06 single point with band energies (20 atoms, 30 k-points, bands at 9 k-points): 35 s on 32 vCPUs (AMD EPYC).", "r²SCAN single point with independent-particle optics, 2 runs (20 atoms, 60 k-points): 20 s (1 k-point for the optics, 73 empty bands) and 7.0 min (122 empty bands) on 16 vCPUs (AMD EPYC).", "Together these used 2.3 vCPU-hours."]}}